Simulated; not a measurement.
{"formula": "La2SnS5", "space_group": "Pbam", "property": "a calculation that gave no result", "of": {"calculation": "band gap's change with temperature"}, "method": {"name": "the non-adiabatic theory of Allen, Heine and Cardona, with r²SCAN's electrons and harmonic phonons from displaced atoms in a supercell", "program": "VASP 6.6.1, and our DFT code for the ground state and the response to a field"}, "caution": "The crystal's structure or ground state is in some doubt; see the notes after the results.", "structure": {"cell": {"a": 7.978, "b": 11.352, "c": 4.024}, "sites": [["La", "4g", 0.0742, 0.3312, 0], ["Sn", "2b", 0, 0, 0.5], ["S", "2d", 0, 0.5, 0.5], ["S", "4g", 0.1867, 0.0697, 0], ["S", "4h", 0.1431, 0.7987, 0.5]], "relaxed_in": "r²SCAN", "starting_structure": "a calculated one from the Materials Project"}, "ground_state": {"method": "r²SCAN", "program": "our DFT code", "energy_above_hull_meV_per_atom": 0, "magnetic_order": "none"}, "notes_on_the_results": {"notes": ["In VASP's runs for the vibrations, its electrons didn't reach self-consistency within our tolerance and number of steps.", "The remaining notes are on the crystal's structure and ground state.", "In r²SCAN, a gap as narrow as this crystal's is often half the real one, or less."]}, "run_times": {"this_calculation": ["Our DFT code, r²SCAN DFPT permittivity and Born charges with their ground state (16 atoms, 120 k-points, further k-points of its own for the field's response): 93 s on 16 vCPUs (AMD EPYC).", "The learned potential PET-MAD, relaxation, and quasi-harmonic phonons in supercells (16-atom unit cell): 3.8 min on 4 vCPUs (Intel Xeon).", "Our DFT code, r²SCAN single point, 7 runs (16 atoms, 120 k-points): 18 to 22 s each on 4 vCPUs (AMD EPYC), summing to 2.4 min.", "Our DFT code, r²SCAN single point with band energies, 7 runs (16 atoms, 60 k-points, bands at 97 k-points): 15 to 18 s each on 16 vCPUs, summing to 1.9 min.", "The learned potential PET-OMat, relaxation, and quasi-harmonic phonons in supercells (16-atom unit cell): 2.9 min on 4 vCPUs (AMD EPYC)."]}}